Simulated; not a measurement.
{"formula": "Mg30ZnMnO32", "space_group": "P4/mmm", "property": "refractive index and optical absorption", "method": {"name": "r²SCAN+U by independent particles, moved to HSE06's gap, without excitons, local fields, phonons or spin–orbit coupling", "program": "dft", "known_error": "We have no test on magnets, and in our tests on 54 other crystals with direct gaps over 1.2 eV, it missed the refractive index measured below the gap by 3% on average."}, "notes": ["In a magnet one shift for all transitions is crude, and those within an ion's own shell, which colour many such crystals, are missing.", "The onsets share the error of HSE06's gap. We have no test on such salts of divalent manganese, and in our tests on ten ionic halides without moments, to which it gave 4 to 6 eV, HSE06 was 1.1 to 2.6 eV narrower than the measured band gap.", "The remaining notes are on the crystal's structure and ground state.", "In our tests on oxides of divalent Mn or Ni, the gap in r²SCAN with a U was mostly too narrow, by up to 1.8 eV.", "r²SCAN+U can choose the wrong magnetic order, or give one to a crystal that really has none."], "caution": "The crystal's structure or ground state is in some doubt; see the notes after the results.", "structure": {"cell": {"a": 8.434, "c": 8.428}, "sites": [["Mg", "1a", 0, 0, 0], ["Mg", "1b", 0, 0, 0.5], ["Mg", "2e", 0, 0.5, 0.5], ["Mg", "2f", 0, 0.5, 0], ["Mg", "4j", 0.25, 0.25, 0], ["Mg", "4k", 0.2491, 0.2491, 0.5], ["Mg", "8s", 0.25, 0, 0.2499], ["Mg", "8t", 0.2489, 0.5, 0.2488], ["Zn", "1c", 0.5, 0.5, 0], ["Mn", "1d", 0.5, 0.5, 0.5], ["O", "2g", 0, 0, 0.2499], ["O", "2h", 0.5, 0.5, 0.2454], ["O", "4i", 0, 0.5, 0.2495], ["O", "4l", 0.2495, 0, 0], ["O", "4m", 0.2491, 0, 0.5], ["O", "4n", 0.2457, 0.5, 0], ["O", "4o", 0.2435, 0.5, 0.5], ["O", "8r", 0.2504, 0.2504, 0.25]], "relaxed_in": "r²SCAN+U (U = 1.7 eV on Mn)", "starting_structure": "a calculated one from the Materials Project"}, "values": {"refractive_index_at_long_wavelengths": 1.71, "electronic_permittivity": 2.93, "refractive_index_at_589_nm": 1.73, "birefringence_at_long_wavelengths": 0.004, "birefringence_at_589_nm": 0.005, "abbe_number": 61, "onset_of_direct_absorption_at_1_per_μm_eV": 5.91, "onset_above_band_gap_eV": 1.71, "onset_of_direct_absorption_at_10_per_μm_eV": 6.69, "direct_absorption_at_589_nm_per_μm": 0, "efficiency_of_an_ideal_solar_cell_0.5_μm_thick_by_direct_absorption_percent": 0.0}, "ground_state": {"method": "r²SCAN+U", "program": "dft", "energy_above_hull_meV_per_atom": 7, "magnetic_order": "ferromagnetic", "kind_of_order_is_decided_in_this_method": false}, "notes_on_the_results": {"notes": ["Every transition is moved up by 0.83 eV, which makes the least direct gap 4.20 eV, as in HSE06. That is also its band gap. The calculated cell is nearly 32 copies of a smaller one, whose bands it folds together, so the least direct gap here may be an indirect gap of that smaller cell.", "The transition across r²SCAN+U's least direct gap, at Γ in this cell's folded zone, is forbidden or nearly so: its Kane energy 2|p|²/m is under 0.01 eV. The first transition at that point whose mean Kane energy is 1 eV or more lies 2.02 eV higher.", "Direct absorption that is under 1 per μm, but can still matter in a thick piece, begins at the least direct gap of 4.20 eV.", "Some polarisation reaches 1 per μm at 5.44 eV, and at 6.23 eV all of them do, a spread of 0.79 eV. By axis, it is first reached at 6.23 eV across c and 5.44 eV along c. In between, the strongest absorption falls back to 0.78 per μm, at 6.17 eV.", "The remaining notes are on the crystal's structure and ground state.", "The magnetic order is undecided, since the lowest states are too close to rank with confidence. The spins lie 8.4 Å or more apart and hardly couple, so they would be paramagnetic at all but the lowest temperatures."]}, "run_times": {"this_property": ["HSE06 single point with band energies (64 atoms, 8 k-points, bands at 2 k-points, spin-polarised): 75 s on 32 vCPUs (Intel Xeon).", "r²SCAN+U single point with independent-particle optics (64 atoms, 96 k-points, 48-point k-mesh for the optics, 416 bands, k·p interpolation between the k-points, spin-polarised): 82 s on 16 vCPUs (AMD EPYC).", "r²SCAN+U single point with independent-particle optics (64 atoms, 96 k-points, 1 k-point for the optics, 93 empty bands, spin-polarised): 53 s on 16 vCPUs (AMD EPYC).", "Together these used 76 vCPU-minutes."]}}